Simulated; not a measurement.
{"formula": "Nb5Ir4Pt", "space_group": "P4/mmm", "property": "plasma frequency and Fermi velocity", "method": {"name": "r²SCAN", "program": "The DFT code and BoltzTraP2 26.3.1", "known_error": "In our tests on 28 metals, its plasma frequencies missed the measured ones by 13% in the median and were mostly too high, most of all in the magnets Fe and FeSn, at 1.7 and 2.6 times the measured."}, "notes": ["BoltzTraP2 interpolated the bands from 867 irreducible k-points. The sums over the Fermi surface are at 300 K, without spin–orbit coupling. The plasma frequency is Drude's, unscreened. All electrons are taken to have one mean free path λ, which isn't calculated. Correlations that make electrons heavier are left out."], "structure": {"cell": {"a": 2.85, "c": 19.598}, "sites": [["Nb", "1a", 0, 0, 0], ["Nb", "2g", 0, 0, 0.1982], ["Nb", "2g", 0, 0, 0.3954], ["Ir", "2h", 0.5, 0.5, 0.0986], ["Ir", "2h", 0.5, 0.5, 0.2978], ["Pt", "1d", 0.5, 0.5, 0.5]], "relaxed_in": "r²SCAN", "starting_structure": "a calculated one from the Alexandria database"}, "values": {"plasma_frequency_eV": 6.73, "rms_fermi_velocity_1e5_m_per_s": 6.13, "resistivity_times_mean_free_path_1e-16_ohm_m2": 7.02, "lowest_plasma_frequency_eV": 5.58, "highest_plasma_frequency_eV": 7.24, "resistivity_times_mean_free_path_along_best_axis_1e-16_ohm_m2": 5.98, "resistivity_times_mean_free_path_along_worst_axis_1e-16_ohm_m2": 10.8}, "ground_state": {"method": "r²SCAN", "program": "dft", "energy_above_hull_meV_per_atom": 0, "magnetic_order": "none"}, "notes_on_the_results": {"notes": ["The plasma frequency is 7.24 eV in the ab plane and 5.58 along c, with a root mean square of 6.73. On their own k-mesh, these sums have 0.73 states per eV and atom at the Fermi level.", "The resistivity times λ is 5.98 × 10⁻¹⁶ Ω m² in the ab plane and 10.8 along c, with a harmonic mean of 7.02."]}, "run_times": {"this_property": ["r²SCAN single point with band energies (10 atoms, 288 k-points, bands at 70 k-points): 25 s on 4 vCPUs (AMD EPYC).", "r²SCAN single point with band energies, 6 runs (10 atoms, 288 k-points): from 12 s (bands at 155 k-points) to 20 s (bands at 867 k-points) on 16 vCPUs (AMD EPYC), summing to 97 s.", "BoltzTraP2, band interpolation and Boltzmann transport, 4 runs (10 atoms): from 11 s (14 bands, 70 irreducible k-points) to 19 s (15 bands, 867 irreducible k-points) on 4 vCPUs (AMD EPYC), summing to 57 s.", "Together these used 31 vCPU-minutes."]}}